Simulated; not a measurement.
{"formula": "Ag2HfF6", "space_group": "P-62m", "property": "point defect", "of": {"defect": "interstitial H"}, "method": {"name": "HSE06 supercell at one k-point, with the atoms held where r²SCAN left them after a search in PBEsol, and corrected for its size", "program": "VASP 6.6.1, with our DFT code for the band gap and the permittivities, and pydefect 0.10.1 for the correction", "known_error": "Hydrogen's levels were 0.09 eV from measured ones on average in eight semiconductors, though in wide gaps it came out deep where a shallow state is also seen."}, "notes": ["Charges from +1 to −1 were calculated, in a supercell of 81 atoms whose images lie 10.2 Å apart. There, at one mean-value k-point, away from Γ, VASP relaxed 13 defect structures with PBEsol, and then, with r²SCAN, the best at each charge that the defect held. A relaxation stops, often at its first step in the second functional, once it is predicted to gain under 4 meV more in the first or 8 meV in the second, and that gain is counted. One that runs out of steps may have up to 50 meV left. The size correction (after Kumagai and Oba) uses a static permittivity of 7.4 to 13.4 by axis.", "Only its likeliest places were calculated, so a lower one may have been missed. Only the nearest neighbours are listed, so longer bonds may be left out.", "The remaining notes are on the crystal's structure and ground state.", "r²SCAN puts Cu's and Ag's filled d levels too high, so such a compound's gap is typically 1 to 2 eV too narrow, and can close.", "With spin–orbit coupling a gap in r²SCAN is usually too narrow, so it needn't be nearer the real one than the gap without."], "caution": "Some of these results are doubtful; see the notes after them.", "values": {"host_band_gap_eV": 4.57, "stable_charges": [1, -1], "transition_levels": [{"charges": "+1/-1", "above_valence_band_eV": 3.53, "below_conduction_band_eV": 1.04}]}, "structure": {"cell": {"a": 6.143, "c": 3.411}, "sites": [["Ag", "2c", "1/3", "2/3", 0], ["Hf", "1b", 0, 0, 0.5], ["F", "3f", 0.2279, 0, 0], ["F", "3g", 0.664, 0, 0.5]], "relaxed_in": "r²SCAN", "starting_structure": "a calculated one, made by putting other elements into a structure from the Materials Project or the Crystallography Open Database and relaxing it with the learned potential PET-OMat"}, "ground_state": {"method": "r²SCAN", "program": "our DFT code", "energy_above_hull_meV_per_atom": 15, "magnetic_order": "none"}, "notes_on_the_results": {"notes": ["VASP then ran HSE06 on three of the defect's structures and on the perfect cell, with the atoms held. Those are the states that were stable in r²SCAN or might become so, and the hybrid hasn't tested any other charge. The valence-band top is the perfect cell's highest level, moved by r²SCAN's step from its k-point to the true top, and the gap of 4.6 eV is HSE06's by our DFT code. These values leave out spin–orbit coupling, which narrows the ground state's gap by 0.21 eV.", "As the Fermi level rises through the gap, the defect's charge goes from +1 to −1. (+1/−1) lies 3.53 eV above the valence-band top and 1.04 eV below the conduction-band bottom. It takes more than one electron at once (negative U), and there the charge 0 lies 0.56 eV higher.", "Counting from the valence-band top, the study from r²SCAN's energies, in the same gap, has (+1/−1) at 3.33 eV.", "At a charge of +1, it has 1 F at 1.00 Å. At a charge of −1, it has 2 Ag at 1.72 Å, and one F atom has moved 0.8 Å away from it.", "HSE06 often makes so wide a gap too narrow, by a few tenths of an eV or, in the widest, by over 2 eV, so levels may lie further from one edge or both than is given, and one just inside the true gap may be missed.", "The remaining notes are on the crystal's structure and ground state.", "The crystal lies 15 meV per atom above another structure of this formula, one built by analogy with a form of K₂HfF₆, in space group C2/c."]}, "run_times": {"this_property": ["Our DFT code, r²SCAN single point (9 atoms, 112 k-points): 7 s on 4 vCPUs (Intel Xeon 6975P-C).", "Our DFT code, HSE06 single point with band energies (9 atoms, 54 k-points, bands at 1 k-point): 14 s on 16 vCPUs (AMD EPYC).", "Our DFT code, r²SCAN single point with band energies (9 atoms, 225 k-points, bands at 4 k-points): 7 s on 4 vCPUs (Intel Xeon 6975P-C).", "Our DFT code, r²SCAN DFPT Γ-point phonons, permittivity and Born charges with their ground state (9 atoms, 112 k-points, further k-points of its own for the field's response): 44 s on 4 vCPUs (AMD EPYC).", "pydefect, finite-size charge corrections, 15 runs: 2 to 3 s each on 4 vCPUs, summing to 37 s.", "Its runs, timed or not, include those on the perfect crystal, and the semilocal search for the defect's structures."]}}